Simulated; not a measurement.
{"material": "amorphous SiO₂/largely crystalline HfO₂ with an oxide layer of 50% In and 50% Ti", "family": "dipole layers between amorphous silica and largely crystalline hafnia", "design": {"dopant": "In", "codopant": "Ti", "share": 50}, "added_cations_1e14_per_cm2": {"In": 3.63, "Ti": 3.63}, "method": "Learned potentials made this structure. NEP89 quenched the two films, and PET-MAD relaxed them, and then, with every mass set to 25 u, melted the middle of the stack at 5000 K, held it at 3200 K for 4.5 ps, cooled it to 1400 K in 9 ps and then to 100 K, and relaxed it. r²SCAN in our DFT code at 500 eV (PAW, Γ point, dipole correction) then relaxed it for up to 12 steps, towards 0.12 eV/Å. Atoms tagged 0 stayed where the potentials put them, and those tagged 2 moved as one body. The undoped stacks' and crystalline oxides' values were calculated beforehand in our DFT code, with the same PAW files. A threshold shift is the vacuum step of a blank, which is the same stack with a layer of HfO₂, less this stack's.", "check_against_measurements": {"summary": "This method missed its check against measured shifts twice. At first, against the stack with no layer, only three of La, Al, Y, Mg and Sc had the right sign, where four were asked. The blank was brought in after that, and Ti, Ta, Sr and three lanthanides were tried, the last with Y standing in for them in the melt. Differences between layers were then 0.32 V off (root mean square), where 0.25 was allowed and predicting no change gives 0.44. Against the blank, ten of the 11 shifts were too negative, and two of the three measured as positive weren't reproduced. The most negative shift was about twice the largest reported for it, and for the four new elements with negative measured shifts, differences were no better than predicting none. So the check supports a large change's direction, and not its size. Most measured doses are unknown, and two values are inferred from abstracts. The other elements, and the gap, thickness and energy, are unchecked.", "properties": {"threshold shift": {"bar": "missed, with differences between layers 0.32 V off, where 0.25 was allowed and predicting no change gives 0.44, and two of three measured positive shifts not reproduced", "least_change_taken_as_resolved": "0.75 V"}}}, "limits": "There is no silicon channel, gate metal or fixed charge, and the layer was put at the interface by hand. The potentials have no explicit long-range electrostatics. PET-MAD's energies favour large dipoles more than r²SCAN's do, so it probably exaggerates differences between layers. The slab's free faces can set its gap. The melt's height is fixed by an assumed volume for each oxide, which the added thickness mostly repeats.", "zero_of_the_shifts": "The blank only adds HfO₂ to HfO₂, which should shift nothing, yet its vacuum step lies 0.26 ± 0.05 V from that of the stack with no layer, for an unknown cause. So the zero of these shifts is unsure by about that much, and those from the blank were mostly more negative than the measured ones. This layer's mean shift is negative from the blank and positive from the stack with no layer, so the calculation doesn't show which way it moves a threshold.", "cells": 126, "threshold_shift_V": {"mean": -0.048, "standard_error": 0.059}, "added_thickness_angstrom": {"mean": 2.431, "standard_error": 0.027}, "slab_gap_r2SCAN_plus_HSE06_opening_eV": {"mean": 4.273, "standard_error": 0.042}, "energy_per_cation_from_crystalline_oxide_eV": {"mean": 0.275, "standard_error": 0.029}, "single_cells_shifts_V": [0.67, -0.3, -0.79, -0.1, -0.41, 0.86, 0.59, -0.07, 0.18, -0.61, 0.26, -1.12, -0.65, -0.79, -0.14, 0.65, -0.66, -0.06, -0.1, 0.03, 0.06, 1.14, 0.02, 0.14, -0.76, 0.75, -0.95, -0.59, -0.12, -0.2, -0.2, -1.54, 0.15, -0.1, 0.55, -0.44, 0.5, -0.54, 0.75, 0.49, -0.2, 0.82, -1.25, 0.08, -0.35, 0.83, 0.61, 1.58, 0.51, 0.27, 0.21, -0.77, -0.05, 0.03, 0.72, -0.47, -0.45, -0.77, 0.47, 0.24, 0.49, 0.14, -0.45, -0.12, -0.13, -0.18, -0.07, -0.64, 0.65, 0.68, 1.98, 1.38, -0.82, 0.51, -1.01, 0.43, -0.72, 0.46, -0.52, 0.22, -0.23, -1.35, -0.49, -0.55, 0.07, 0.38, 0.12, 0.49, -0.6, -0.76, 0.31, -0.09, 0.71, -0.07, -0.17, -1.86, -0.36, -0.77, -0.15, -0.89, 0.13, 1.44, 1.21, 0.7, 0.37, -0.2, -0.91, -0.92, 0.01, -0.36, -0.77, -0.56, 0.1, -0.47, -0.34, -0.07, 0.22, -0.03, -0.16, 0.75, 0.75, -0.57, -1.02, -0.93, 0.46, 0.5], "report": "Means over 126 cells, each ± its standard error. Learned potentials melted, quenched and relaxed them, and r²SCAN relaxed their middles further.\nLeft out: 1 because an atom of the melt reached an outer face; 1 because the gap was under 0.2 eV.\nThreshold shift from the blank: −0.05 ± 0.06 V. Single cells scatter by 0.66 V, with quartiles of −0.53, −0.07 and +0.46 V.\nThat is a dipole of −0.02 ± 0.02 D for each added cation, counted positive where the hafnia's side is positive.\nFrom the stack with no layer, the shift would be +0.22 ± 0.06 V. The check against measurements didn't settle which zero is better. The two zeros give opposite signs here.\nFormal ionic charges on the same atoms, with no electronic screening, would give −0.50 ± 0.26 V from the blank.\nIn 4 of the cells, HSE06 at fixed atoms moves the shift by −0.04 ± 0.02 V. That isn't included.\nNo measured shift was compared for In.\nMeasured with Ti alone, in other stacks: about +0.25 V for 1 nm of its oxide (Maeng et al., Applied Physics Letters 96, 082905, 2010).\nIn: effective coordination number 4.6, with In–O bonds of 2.12 Å. Of its oxygens, 38% also bind Si and 57% Hf. Its depths have a standard deviation of 1.9 Å.\nTi: effective coordination number 4.3, with Ti–O bonds of 1.87 Å. Of its oxygens, 29% also bind Si and 58% Hf. Its depths have a standard deviation of 1.8 Å.\nAgainst the stack with no layer, Si–O–Si bridges change by −1.9 ± 0.2 a cell, and oxygens on just one Si by +4.0 ± 0.4. Against the blank, whose HfO₂ itself opens about two bridges, they change by +0.2 ± 0.2 and −0.2 ± 0.4.\nThickness added to the stack with no layer: +2.43 ± 0.03 Å. The melt was held 2.43 Å taller, by an assumed 33.5 Å³ for each added cation with its oxygen, so this thickness mostly repeats an input.\nGap of the whole slab: 4.27 ± 0.04 eV, against 5.09 in the blank. It is r²SCAN's mean of 3.07 eV, plus the 1.21 eV that HSE06 adds in 4 of the cells.\nIn r²SCAN the highest filled state lies 95% on O, with 29% in the two unmelted outer layers. In r²SCAN the lowest empty state lies 55% on Ti, 29% on O, 12% on In, with 1% in the two unmelted outer layers. A state's shares are as our DFT code divides it among the atoms, and another division would give other shares.\nEnergy to take in a cation from In₂O₃ (space group 206, relaxed in r²SCAN in VASP) and TiO₂ (space group 136, relaxed in r²SCAN in VASP): +0.28 ± 0.03 eV. It includes what the fast quench leaves in the glass.\nr²SCAN's root mean square force on the melted atoms was 0.15 eV/Å before it relaxed them. The largest force left in a cell has a median of 0.10 eV/Å, and is at most 1.90.", "run_times": ["melt and quench of 2 cells with the learned potential PET-MAD, 64 runs (166 atoms): 2,006 to 6,057 s each on 4 vCPUs (AMD EPYC, Intel Xeon).", "r²SCAN relaxation in our DFT code, 127 runs (166 atoms): 87 to 971 s each on 16 vCPUs (AMD EPYC, Intel Xeon).", "HSE06 single point in our DFT code, 4 runs (166 atoms): 554 to 1,938 s each on 16 vCPUs (AMD EPYC, Intel Xeon)."]}